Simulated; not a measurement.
{"material": "amorphous Si₇₅Al₂₅ oxynitride with 49% N", "nominal_atomic_percent": {"Al": 9.98, "N": 29.45, "O": 30.65, "Si": 29.93}, "how_its_cells_were_made": "The learned potential PET-MAD-S 1.6 cooled 6 melts of about 101 atoms (starting temperature 3900 to 4300 K) at 85 to 95 K/ps, with its pressure corrected to DFT's, to 45% of their starting temperature, and then to 300 K in a few ps. VASP, in r²SCAN+rVV10 without spin, then relaxed each glass's atoms and volume at 0 K. Springs kept the hot anions from pairing. So fast a quench leaves more disorder than a real glass has, and the composition may really crystallise or unmix.", "cell": "Number 2 of 6. One cell's values scatter about the glass's.", "atoms_in_the_cell": {"Al": 10, "N": 30, "O": 30, "Si": 30}, "structure": {"method": "A learned potential's quench, last relaxed in r²SCAN+rVV10 by our DFT code.", "cubic_cell_side_angstrom": 10.564, "positions_angstrom": {"Al": [[5.88, 7.63, 1.95], [7.03, 8.59, 4.9], [9.82, 1.29, 7.28], [2.46, 7.85, 4.59], [4.59, 6.46, 10.3], [9.49, 3.79, 0.88], [6.63, 4.23, 5.08], [7.21, 2.77, 2.59], [10.51, 1.22, 9.79], [2.13, 1.39, 7.08]], "N": [[3.42, 1.46, 4.06], [6.7, 1.43, 7.27], [7.59, 7.39, 1.14], [10.05, 5.01, 2.17], [0.5, 2.79, 0.35], [8.96, 1.31, 8.88], [8.92, 7.09, 3.59], [7.42, 10.44, 4.81], [4.87, 10.29, 5.7], [10.29, 7.75, 1.23], [3.4, 6.68, 8.95], [6.02, 2.41, 4.84], [0.65, 8.19, 5.05], [6.64, 0.99, 2.23], [7.75, 3.5, 1.04], [1.45, 5.72, 0.06], [5.91, 7.68, 9.69], [0.86, 2.59, 3.32], [3.21, 5.02, 6.59], [2.98, 9.37, 3.64], [7.43, 9.53, 8.25], [7.54, 4.17, 6.62], [8.54, 7.18, 8.63], [5.17, 4.63, 0.15], [2.74, 3.49, 1.27], [9.74, 5.4, 5.2], [6.31, 0.13, 10.02], [3.44, 7.82, 6.22], [9.62, 2.5, 5.79], [6.3, 7.97, 6.47]], "O": [[0.87, 1.41, 8.26], [3.61, 2.16, 7.39], [5.23, 3.33, 2.57], [0.09, 10.38, 0.23], [10.17, 10.23, 6.74], [4.44, 7.0, 1.38], [1.6, 2.54, 5.87], [4.79, 1.98, 0.5], [3.38, 3.77, 4.25], [2.12, 10.48, 5.93], [9.73, 4.55, 7.84], [8.66, 9.6, 2.51], [4.51, 10.07, 1.41], [7.38, 5.39, 9.6], [6.22, 8.22, 3.47], [9.64, 5.29, 10.3], [6.98, 3.0, 9.19], [5.3, 5.28, 4.74], [2.64, 3.86, 9.05], [8.78, 1.71, 3.24], [0.08, 0.29, 4.31], [8.71, 7.99, 6.02], [7.79, 4.31, 3.67], [1.31, 6.54, 7.72], [2.14, 8.9, 1.16], [2.22, 0.82, 1.7], [4.61, 9.41, 8.18], [2.77, 6.23, 4.1], [5.22, 3.99, 7.75], [1.01, 8.22, 9.56]], "Si": [[6.28, 0.84, 5.7], [7.76, 8.15, 7.39], [2.99, 9.94, 2.02], [9.23, 4.12, 6.29], [3.63, 3.74, 7.7], [9.83, 7.19, 5.09], [10.11, 1.84, 4.27], [6.6, 3.12, 7.62], [8.83, 8.02, 2.13], [9.12, 5.36, 3.54], [1.75, 6.82, 9.29], [5.62, 0.64, 0.92], [5.92, 9.27, 9.13], [7.44, 0.63, 8.71], [4.42, 3.45, 1.08], [0.52, 9.83, 5.51], [4.64, 2.62, 3.94], [8.94, 5.54, 8.82], [3.72, 5.29, 4.98], [4.79, 8.78, 6.67], [7.42, 7.13, 10.04], [0.04, 6.1, 0.98], [1.56, 2.28, 1.73], [2.94, 6.58, 7.3], [7.8, 0.24, 3.19], [6.73, 4.04, 10.39], [0.7, 8.93, 0.41], [2.16, 2.6, 4.42], [1.86, 4.04, 10.45], [3.46, 10.49, 4.79]]}}, "density": {"method": "The volume that VASP's r²SCAN+rVV10 gave after the learned potential's quench.", "known_error": "It was 4% from the measured density (root mean square) in 45 oxide glasses and dense films.", "g_per_cm3": 2.83}, "thermal_conductivity": {"method": "Calculated by the harmonic theory of Allen and Feldman, in r²SCAN+rVV10 without spin, by our plane-wave PAW DFT code. That relaxed the cell's atoms again at its volume, to 0.003 eV/Å, and found its force constants by perturbation theory, at 500 eV and Γ. They were interpolated to 4×4×4 wavevectors, with the long-ranged forces of the Born charges. A mode's diffusivity sums its couplings to the others by the heat flux, and we gave that sum's delta function a Gaussian's standard deviation of 1.7 meV, which is four spacings of the lower half of the modes. The modes have Bose–Einstein statistics, and the structure is frozen at every temperature. Anharmonicity, the long free paths of sound waves, any electrons' heat and a film's interfaces are left out.", "known_error": "It usually reads low, and it failed its check on films. For about 55 bulk oxide glasses at room temperature, it gave a median 0.8 of the measured value, and 0.65 to 1.1 for eight in ten. About a quarter of those were measured as diffusivities, which we multiplied by our own heat capacities. For 19 oxide and nitride films the median was 0.8 too, but that range was 0.5 to 1.6, and it predicted the changes between one laboratory's films no better than assuming none. In–Zn and In–Ga–Zn oxides read 0.45 to 0.75, and no oxide of Hf or Zr could be checked. Other temperatures are nearly unchecked, and the cold values can be much lower still, as Si₃N₄'s was at 100 K.", "cautions": ["Some of these results are doubtful; see the notes after them."], "at_300_k_w_per_m_k": 1.17, "along_x_y_and_z_at_300_k_w_per_m_k": [1.11, 1.19, 1.2], "by_temperature_w_per_m_k": {"100 K": 0.452, "150 K": 0.71, "200 K": 0.907, "250 K": 1.05, "300 K": 1.17, "400 K": 1.32, "500 K": 1.42, "600 K": 1.48}, "notes_on_the_results": {"cautions": ["In this cell, halving or doubling the Gaussian changes the value at 100 K by 12%."]}}, "dielectric_response": {"method": "Perturbation theory in r²SCAN+rVV10 by our DFT code, on a shifted 2×2×2 mesh, with the ions' part from the harmonic modes at Γ. One soft mode can dominate that part in a cell.", "known_error": "These weren't themselves checked against measurements. In 356 oxide cells both constants were a median 2% above those of a method in VASP, whose static constant erred by about 25% against measured oxides. That one was 1.6 to 1.8 times too high for five of nine films with much La or Zr, and only 0.4 to 0.6 of the four highest measured constants, those of Nb₂O₅, SrTa₂O₆, LaLuO₃ and a bismuth borate.", "electronic_dielectric_constant": 3.21, "static_dielectric_constant": 6.96, "mean_born_charges_e": {"Al": 2.71, "N": -2.24, "O": -1.89, "Si": 3.22}}, "run_times": ["r²SCAN+rVV10 relaxation, perturbation theory with a field and Allen–Feldman sums in our DFT code (100 atoms): 308 s on 16 vCPUs (AMD EPYC)."]}